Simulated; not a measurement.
{"series": "Responses to fields and strains: Wurtzites with 4 Y on cation sites, in a cell of 48 formula units, stress-free", "what_changes": "the host", "about": "These values are gathered from the members' own records, and the series may have further members that aren't given here. A pair of members is compared in the methods that have both. The methods disagree on it if two put it in opposite orders, each by more than any stated margin, and it's otherwise too close to tell if one is within that margin. Signs are counted likewise. A percentage is null where the mean size is within the margin. Agreement between methods doesn't show that they're right.", "quantities": [{"quantity": "the wurtzite phase's static permittivity along c", "methods_and_checks": [{"for": ["AlN", "Al0.75Sc0.25N", "Al0.67Sc0.33N", "Al0.83Sc0.17N"], "about": "DFT, for one domain at 0 K, from structures that the learned potential PET-MAD proposed. Each functional has its own relaxations. Against measurements, the static permittivity of stress-free cells in r²SCAN+rVV10 had errors of −35 to +15% (9 values) in AlN and its alloys."}, {"for": ["GaN", "Ga0.75Sc0.25N"], "about": "DFT, for one domain at 0 K, from structures that the learned potential PET-MAD proposed. Each functional has its own relaxations. Against measurements, the static permittivity of stress-free cells in r²SCAN+rVV10 had errors of +0 to +1% (2 values) in GaN."}], "members": [{"member": "AlN", "r²SCAN+rVV10": 10.26, "r²SCAN": 10.29, "PBEsol": 10.96, "LDA": 10.69, "HSE06": 10.24}, {"member": "GaN", "r²SCAN+rVV10": 11.57, "r²SCAN": 11.67, "PBEsol": 12.26, "LDA": 11.78, "HSE06": 11.28}, {"member": "Al0.75Sc0.25N", "r²SCAN+rVV10": 13.29, "r²SCAN": 13.32, "PBEsol": 14.24, "LDA": 14.0, "HSE06": 13.17}, {"member": "Al0.67Sc0.33N", "r²SCAN+rVV10": 13.94, "r²SCAN": 13.94, "PBEsol": 15.07, "LDA": 14.86, "HSE06": 13.78}, {"member": "Al0.83Sc0.17N", "r²SCAN+rVV10": 12.14, "r²SCAN": 12.17, "PBEsol": 12.99, "LDA": 12.73, "HSE06": 12.05}, {"member": "Ga0.75Sc0.25N", "r²SCAN+rVV10": 13.98, "r²SCAN": 14.02, "PBEsol": 14.82, "LDA": 14.46, "HSE06": 13.51}], "agreement": {"margin": 0.05, "all methods": {"on_each_member's_sign": {"agree": 6, "disagree": 0}, "on_each_pair's_order": {"agree": 14, "disagree": 1}}, "r²SCAN against r²SCAN+rVV10": {"on_each_member's_sign": {"agree": 6, "disagree": 0}, "on_each_pair's_order": {"agree": 14, "disagree": 0, "too_close_to_tell": 1}, "mean_difference": 0.0383, "mean_absolute_difference_as_percent_of_the_mean_size": 0.3, "mean_absolute_difference_in_changes_between_members_as_percent_of_their_mean_size": 2.0}, "PBEsol against r²SCAN+rVV10": {"on_each_member's_sign": {"agree": 6, "disagree": 0}, "on_each_pair's_order": {"agree": 14, "disagree": 0, "too_close_to_tell": 1}, "mean_difference": 0.86, "mean_absolute_difference_as_percent_of_the_mean_size": 6.9, "mean_absolute_difference_in_changes_between_members_as_percent_of_their_mean_size": 11.0}, "LDA against r²SCAN+rVV10": {"on_each_member's_sign": {"agree": 6, "disagree": 0}, "on_each_pair's_order": {"agree": 14, "disagree": 0, "too_close_to_tell": 1}, "mean_difference": 0.557, "mean_absolute_difference_as_percent_of_the_mean_size": 4.4, "mean_absolute_difference_in_changes_between_members_as_percent_of_their_mean_size": 16.8}, "HSE06 against r²SCAN+rVV10": {"on_each_member's_sign": {"agree": 6, "disagree": 0}, "on_each_pair's_order": {"agree": 14, "disagree": 0, "too_close_to_tell": 1}, "mean_difference": -0.192, "mean_absolute_difference_as_percent_of_the_mean_size": 1.5, "mean_absolute_difference_in_changes_between_members_as_percent_of_their_mean_size": 10.8}}}, {"quantity": "the wurtzite phase's e33, in C/m²", "methods_and_checks": [{"for": ["AlN", "Al0.75Sc0.25N", "Al0.67Sc0.33N", "Al0.83Sc0.17N"], "about": "DFT, for one domain at 0 K, from structures that the learned potential PET-MAD proposed. Each functional has its own relaxations. Against measurements, the constants e of stress-free cells in r²SCAN+rVV10 had errors of −13 to +24% (14 values) in AlN and its alloys."}, {"for": ["GaN", "Ga0.75Sc0.25N"], "about": "DFT, for one domain at 0 K, from structures that the learned potential PET-MAD proposed. Each functional has its own relaxations. This quantity wasn't checked against measurements in GaN."}], "members": [{"member": "AlN", "r²SCAN+rVV10": 1.71, "r²SCAN": 1.66, "PBEsol": 1.8, "LDA": 1.87, "HSE06": 1.74}, {"member": "GaN", "r²SCAN+rVV10": 1.13, "r²SCAN": 1.06, "PBEsol": 1.1, "LDA": 1.18, "HSE06": 1.11}, {"member": "Al0.75Sc0.25N", "r²SCAN+rVV10": 2.38, "r²SCAN": 2.3, "PBEsol": 2.53, "LDA": 2.65, "HSE06": 2.4}, {"member": "Al0.67Sc0.33N", "r²SCAN+rVV10": 2.6, "r²SCAN": 2.5, "PBEsol": 2.79, "LDA": 2.93, "HSE06": 2.62}, {"member": "Al0.83Sc0.17N", "r²SCAN+rVV10": 2.16, "r²SCAN": 2.09, "PBEsol": 2.29, "LDA": 2.39, "HSE06": 2.19}, {"member": "Ga0.75Sc0.25N", "r²SCAN+rVV10": 1.94, "r²SCAN": 1.84, "PBEsol": 1.95, "LDA": 2.07, "HSE06": 1.87}], "agreement": {"margin": 0.015, "all methods": {"on_each_member's_sign": {"agree": 6, "disagree": 0}, "on_each_pair's_order": {"agree": 15, "disagree": 0}}, "r²SCAN against r²SCAN+rVV10": {"on_each_member's_sign": {"agree": 6, "disagree": 0}, "on_each_pair's_order": {"agree": 15, "disagree": 0}, "mean_difference": -0.0783, "mean_absolute_difference_as_percent_of_the_mean_size": 3.9, "mean_absolute_difference_in_changes_between_members_as_percent_of_their_mean_size": 3.7}, "PBEsol against r²SCAN+rVV10": {"on_each_member's_sign": {"agree": 6, "disagree": 0}, "on_each_pair's_order": {"agree": 15, "disagree": 0}, "mean_difference": 0.09, "mean_absolute_difference_as_percent_of_the_mean_size": 5.0, "mean_absolute_difference_in_changes_between_members_as_percent_of_their_mean_size": 16.3}, "LDA against r²SCAN+rVV10": {"on_each_member's_sign": {"agree": 6, "disagree": 0}, "on_each_pair's_order": {"agree": 15, "disagree": 0}, "mean_difference": 0.195, "mean_absolute_difference_as_percent_of_the_mean_size": 9.8, "mean_absolute_difference_in_changes_between_members_as_percent_of_their_mean_size": 19.7}, "HSE06 against r²SCAN+rVV10": {"on_each_member's_sign": {"agree": 6, "disagree": 0}, "on_each_pair's_order": {"agree": 15, "disagree": 0}, "mean_difference": 0.00167, "mean_absolute_difference_as_percent_of_the_mean_size": 1.6, "mean_absolute_difference_in_changes_between_members_as_percent_of_their_mean_size": 6.8}}}, {"quantity": "the wurtzite phase's d33 with its plane clamped, in pm/V", "methods_and_checks": [{"for": ["AlN", "Al0.75Sc0.25N", "Al0.67Sc0.33N", "Al0.83Sc0.17N"], "about": "DFT, for one domain at 0 K, from structures that the learned potential PET-MAD proposed. Each functional has its own relaxations. Against measurements, the constants d of stress-free cells in r²SCAN+rVV10 had errors of −22 to +28% (9 values) in AlN and its alloys."}, {"for": ["GaN", "Ga0.75Sc0.25N"], "about": "DFT, for one domain at 0 K, from structures that the learned potential PET-MAD proposed. Each functional has its own relaxations. This quantity wasn't checked against measurements in GaN."}], "members": [{"member": "AlN", "r²SCAN+rVV10": 5.2, "r²SCAN": 5.05, "PBEsol": 5.99, "LDA": 5.94, "HSE06": 5.35}, {"member": "GaN", "r²SCAN+rVV10": 3.39, "r²SCAN": 3.22, "PBEsol": 3.52, "LDA": 3.52, "HSE06": 3.33}, {"member": "Al0.75Sc0.25N", "r²SCAN+rVV10": 10.62, "r²SCAN": 10.24, "PBEsol": 12.61, "LDA": 12.72, "HSE06": 10.86}, {"member": "Al0.67Sc0.33N", "r²SCAN+rVV10": 13.34, "r²SCAN": 12.72, "PBEsol": 16.28, "LDA": 16.65, "HSE06": 13.58}, {"member": "Al0.83Sc0.17N", "r²SCAN+rVV10": 8.66, "r²SCAN": 8.34, "PBEsol": 10.14, "LDA": 10.23, "HSE06": 8.87}, {"member": "Ga0.75Sc0.25N", "r²SCAN+rVV10": 8.62, "r²SCAN": 8.19, "PBEsol": 9.25, "LDA": 9.32, "HSE06": 8.23}], "agreement": {"margin": 0.05, "all methods": {"on_each_member's_sign": {"agree": 6, "disagree": 0}, "on_each_pair's_order": {"agree": 14, "disagree": 0, "too_close_to_tell": 1}}, "r²SCAN against r²SCAN+rVV10": {"on_each_member's_sign": {"agree": 6, "disagree": 0}, "on_each_pair's_order": {"agree": 14, "disagree": 0, "too_close_to_tell": 1}, "mean_difference": -0.345, "mean_absolute_difference_as_percent_of_the_mean_size": 4.2, "mean_absolute_difference_in_changes_between_members_as_percent_of_their_mean_size": 4.8}, "PBEsol against r²SCAN+rVV10": {"on_each_member's_sign": {"agree": 6, "disagree": 0}, "on_each_pair's_order": {"agree": 14, "disagree": 0, "too_close_to_tell": 1}, "mean_difference": 1.33, "mean_absolute_difference_as_percent_of_the_mean_size": 16.0, "mean_absolute_difference_in_changes_between_members_as_percent_of_their_mean_size": 28.5}, "LDA against r²SCAN+rVV10": {"on_each_member's_sign": {"agree": 6, "disagree": 0}, "on_each_pair's_order": {"agree": 14, "disagree": 0, "too_close_to_tell": 1}, "mean_difference": 1.43, "mean_absolute_difference_as_percent_of_the_mean_size": 17.2, "mean_absolute_difference_in_changes_between_members_as_percent_of_their_mean_size": 31.7}, "HSE06 against r²SCAN+rVV10": {"on_each_member's_sign": {"agree": 6, "disagree": 0}, "on_each_pair's_order": {"agree": 14, "disagree": 0, "too_close_to_tell": 1}, "mean_difference": 0.065, "mean_absolute_difference_as_percent_of_the_mean_size": 2.6, "mean_absolute_difference_in_changes_between_members_as_percent_of_their_mean_size": 6.2}}}, {"quantity": "the wurtzite phase's thickness coupling kt², in %", "methods_and_checks": [{"for": ["AlN", "Al0.75Sc0.25N", "Al0.67Sc0.33N", "Al0.83Sc0.17N"], "about": "DFT, for one domain at 0 K, from structures that the learned potential PET-MAD proposed. Each functional has its own relaxations. Against measurements, the coupling of stress-free cells in r²SCAN+rVV10 had errors of −4 to +94% (7 values) in AlN and its alloys."}, {"for": ["GaN", "Ga0.75Sc0.25N"], "about": "DFT, for one domain at 0 K, from structures that the learned potential PET-MAD proposed. Each functional has its own relaxations. This quantity wasn't checked against measurements in GaN."}], "members": [{"member": "AlN", "r²SCAN+rVV10": 8.9, "r²SCAN": 8.4, "PBEsol": 10.0, "LDA": 10.5, "HSE06": 9.3}, {"member": "GaN", "r²SCAN+rVV10": 3.6, "r²SCAN": 3.2, "PBEsol": 3.5, "LDA": 3.8, "HSE06": 3.6}, {"member": "Al0.75Sc0.25N", "r²SCAN+rVV10": 17.7, "r²SCAN": 16.7, "PBEsol": 20.2, "LDA": 21.4, "HSE06": 18.3}, {"member": "Al0.67Sc0.33N", "r²SCAN+rVV10": 21.9, "r²SCAN": 20.5, "PBEsol": 25.4, "LDA": 27.1, "HSE06": 22.6}, {"member": "Al0.83Sc0.17N", "r²SCAN+rVV10": 14.8, "r²SCAN": 13.9, "PBEsol": 16.8, "LDA": 17.8, "HSE06": 15.4}, {"member": "Ga0.75Sc0.25N", "r²SCAN+rVV10": 11.9, "r²SCAN": 10.8, "PBEsol": 12.1, "LDA": 13.1, "HSE06": 11.4}], "agreement": {"margin": 0.15, "all methods": {"on_each_member's_sign": {"agree": 6, "disagree": 0}, "on_each_pair's_order": {"agree": 15, "disagree": 0}}, "r²SCAN against r²SCAN+rVV10": {"on_each_member's_sign": {"agree": 6, "disagree": 0}, "on_each_pair's_order": {"agree": 15, "disagree": 0}, "mean_difference": -0.883, "mean_absolute_difference_as_percent_of_the_mean_size": 6.7, "mean_absolute_difference_in_changes_between_members_as_percent_of_their_mean_size": 5.7}, "PBEsol against r²SCAN+rVV10": {"on_each_member's_sign": {"agree": 6, "disagree": 0}, "on_each_pair's_order": {"agree": 15, "disagree": 0}, "mean_difference": 1.53, "mean_absolute_difference_as_percent_of_the_mean_size": 11.9, "mean_absolute_difference_in_changes_between_members_as_percent_of_their_mean_size": 21.4}, "LDA against r²SCAN+rVV10": {"on_each_member's_sign": {"agree": 6, "disagree": 0}, "on_each_pair's_order": {"agree": 15, "disagree": 0}, "mean_difference": 2.48, "mean_absolute_difference_as_percent_of_the_mean_size": 18.9, "mean_absolute_difference_in_changes_between_members_as_percent_of_their_mean_size": 28.1}, "HSE06 against r²SCAN+rVV10": {"on_each_member's_sign": {"agree": 6, "disagree": 0}, "on_each_pair's_order": {"agree": 15, "disagree": 0}, "mean_difference": 0.3, "mean_absolute_difference_as_percent_of_the_mean_size": 3.6, "mean_absolute_difference_in_changes_between_members_as_percent_of_their_mean_size": 6.6}}}, {"quantity": "the wurtzite phase's C33, in GPa", "methods_and_checks": [{"for": ["AlN", "Al0.75Sc0.25N", "Al0.67Sc0.33N", "Al0.83Sc0.17N"], "about": "DFT, for one domain at 0 K, from structures that the learned potential PET-MAD proposed. Each functional has its own relaxations. Against measurements, the stiffness of stress-free cells in r²SCAN+rVV10 had errors of −16 to +14% (19 values) in AlN and its alloys."}, {"for": ["GaN", "Ga0.75Sc0.25N"], "about": "DFT, for one domain at 0 K, from structures that the learned potential PET-MAD proposed. Each functional has its own relaxations. Against measurements, the stiffness of stress-free cells in r²SCAN+rVV10 had errors of −2 to +5% (5 values) in GaN."}], "members": [{"member": "AlN", "r²SCAN+rVV10": 329.0, "r²SCAN": 328.0, "PBEsol": 301.0, "LDA": 315.0, "HSE06": 325.0}, {"member": "GaN", "r²SCAN+rVV10": 333.0, "r²SCAN": 329.0, "PBEsol": 313.0, "LDA": 334.0, "HSE06": 332.0}, {"member": "Al0.75Sc0.25N", "r²SCAN+rVV10": 224.0, "r²SCAN": 225.0, "PBEsol": 201.0, "LDA": 208.0, "HSE06": 221.0}, {"member": "Al0.67Sc0.33N", "r²SCAN+rVV10": 195.0, "r²SCAN": 197.0, "PBEsol": 172.0, "LDA": 176.0, "HSE06": 193.0}, {"member": "Al0.83Sc0.17N", "r²SCAN+rVV10": 250.0, "r²SCAN": 251.0, "PBEsol": 226.0, "LDA": 234.0, "HSE06": 247.0}, {"member": "Ga0.75Sc0.25N", "r²SCAN+rVV10": 225.0, "r²SCAN": 225.0, "PBEsol": 211.0, "LDA": 222.0, "HSE06": 227.0}], "agreement": {"margin": 1.5, "all methods": {"on_each_member's_sign": {"agree": 6, "disagree": 0}, "on_each_pair's_order": {"agree": 13, "disagree": 0, "too_close_to_tell": 2}}, "r²SCAN against r²SCAN+rVV10": {"on_each_member's_sign": {"agree": 6, "disagree": 0}, "on_each_pair's_order": {"agree": 13, "disagree": 0, "too_close_to_tell": 2}, "mean_difference": -0.167, "mean_absolute_difference_as_percent_of_the_mean_size": 0.6, "mean_absolute_difference_in_changes_between_members_as_percent_of_their_mean_size": 3.6}, "PBEsol against r²SCAN+rVV10": {"on_each_member's_sign": {"agree": 6, "disagree": 0}, "on_each_pair's_order": {"agree": 14, "disagree": 0, "too_close_to_tell": 1}, "mean_difference": -22.0, "mean_absolute_difference_as_percent_of_the_mean_size": 8.5, "mean_absolute_difference_in_changes_between_members_as_percent_of_their_mean_size": 8.0}, "LDA against r²SCAN+rVV10": {"on_each_member's_sign": {"agree": 6, "disagree": 0}, "on_each_pair's_order": {"agree": 14, "disagree": 0, "too_close_to_tell": 1}, "mean_difference": -11.2, "mean_absolute_difference_as_percent_of_the_mean_size": 4.4, "mean_absolute_difference_in_changes_between_members_as_percent_of_their_mean_size": 13.7}, "HSE06 against r²SCAN+rVV10": {"on_each_member's_sign": {"agree": 6, "disagree": 0}, "on_each_pair's_order": {"agree": 14, "disagree": 0, "too_close_to_tell": 1}, "mean_difference": -1.83, "mean_absolute_difference_as_percent_of_the_mean_size": 1.0, "mean_absolute_difference_in_changes_between_members_as_percent_of_their_mean_size": 3.6}}}]}